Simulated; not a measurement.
{"formula": "Li2FePuO6", "space_group": "R3", "property": "relaxed structure and formation energy", "method": {"name": "r²SCAN+U (U = 2.5 eV on Fe and 1 eV on Pu)", "program": "dft", "known_error": "On 18 oxides and halides of Np and Pu in our tests, each left out of the fit of its elements' energies, it missed measured formation enthalpies by 0.04 eV per atom on average, but, partly against estimated enthalpies, it put some halides 0.05 to 0.27 too low."}, "notes": ["A learned potential took the relaxation's first steps, and DFT finished it. No distortion of lower symmetry was looked for, except any that an order of spins or orbitals brings, so the crystal may be unstable against one.", "The values with spin–orbit coupling rest on a further run, with no atom moved and the spins started along c. All the others leave it out.", "The hull is built from a list of measured and predicted phases of these elements, in the same method. Most of those were relaxed by a learned potential and then loosely by DFT, which in a few left the potential's cell as it was.", "The energies of the metals with a U, and of O₂, F₂ and Cl₂, each have a shift that is fitted to measured formation enthalpies.", "The density takes Pu's mass number as 244.", "A label such as Li1 counts that element's sites, in the structure's order.", "The formation energy is relative to bcc Li, Fe's fitted energy, Pu's fitted energy and O₂'s fitted energy.", "Our list of phases has no other structure of this formula, so none was compared.", "The moments on plutonium are the spins alone, without the orbital moment, which opposes the spin and is usually as large or larger. The real moments on plutonium, and their order, may be quite different, or they may vanish.", "Plutonium has no stable isotope, so this crystal is radioactive.", "The formation energy isn't corrected for spin–orbit coupling.", "In our tests on oxides, the gap in r²SCAN with a U missed measured ones by 0.5 eV on average, and was about as often too wide as too narrow.", "r²SCAN+U can choose the wrong magnetic order, or give one to a crystal that really has none."], "caution": "Some of these results are doubtful; see the notes after them.", "structure": {"cell": {"a": 5.17, "c": 13.836}, "sites": [["Li", "3a", 0, 0, 0], ["Li", "3a", 0, 0, 0.4911], ["Fe", "3a", 0, 0, 0.21], ["Pu", "3a", 0, 0, 0.7072], ["O", "9b", 0.0408, 0.343, 0.2858], ["O", "9b", 0.0443, 0.6987, 0.7855]], "relaxed_in": "r²SCAN+U (U = 2.5 eV on Fe and 1 eV on Pu)", "before_relaxation": {"source": "a calculated one from the Alexandria database", "space_group": "R3", "cell": {"a": 5.24, "c": 13.982}, "sites": [["Li", "3a", 0, 0, 0], ["Li", "3a", 0, 0, 0.4908], ["Fe", "3a", 0, 0, 0.2095], ["Pu", "3a", 0, 0, 0.7068], ["O", "9b", 0.0444, 0.3438, 0.2861], ["O", "9b", 0.0465, 0.7025, 0.785]]}}, "values": {"formation_energy_eV_per_atom": -2.131, "energy_above_hull_meV_per_atom": 79, "band_gap_eV": 1.36, "gap_is_direct": false, "least_direct_gap_eV": 1.41, "density_g_per_cm3": 6.38, "volume_Å3_per_atom": 10.67, "magnetic_order": "ferromagnetic", "kind_of_order_is_decided_in_this_method": true, "net_moment_μB_per_formula_unit": 6.0, "band_gap_with_spin_orbit_eV": 1.34, "dimensions_of_bonding": 3, "is_polar": true, "nearest_neighbours_Å": {"Fe–O": 1.98, "Li–O": 2.0, "Pu–O": 2.0}, "neighbours": {"Li1": "6 O (3 at 2.02 and 3 at 2.28 Å) [LiO₆ octahedron, uneven bonds, angles 74 to 110°]", "Li2": "6 O (3 at 2.00 and 3 at 2.39 Å) [LiO₆ octahedron, uneven bonds, angles 71 to 113°]", "Fe": "6 O (3 at 1.98 and 3 at 2.02 Å) [FeO₆ octahedron, angles 85 to 94°]", "Pu": "6 O (3 at 2.00 and 3 at 2.01 Å) [PuO₆ octahedron, angles 87 to 93°]", "O1": "1 Fe at 1.98 Å, 1 Pu at 2.01 Å and 2 Li at 2.02 and 2.39 Å", "O2": "2 Li at 2.00 and 2.28 Å, 1 Pu at 2.00 Å and 1 Fe at 2.02 Å"}, "shortest_distances_of_other_pairs_Å": {"Li–Fe": 2.91, "Li–Pu": 2.99, "Li–Li": 3.7, "Fe–Pu": 3.75}, "lowest_mixture_of_other_formulas": [{"formula": "LiFeO2", "space_group": "I4_1/amd", "share_of_atoms": 0.4, "formation_energy_eV_per_atom": -1.949, "structure_is_from": "the Materials Project"}, {"formula": "PuO2", "space_group": "Fm-3m", "share_of_atoms": 0.24, "formation_energy_eV_per_atom": -3.613, "structure_is_from": "the Materials Project"}, {"formula": "Li5PuO6", "space_group": "C2/m", "share_of_atoms": 0.24, "formation_energy_eV_per_atom": -2.348, "structure_is_from": "Alexandria"}, {"formula": "O2", "share_of_atoms": 0.12}], "energy_above_that_mixture_meV_per_atom": 79}, "notes_on_the_results": {"notes": ["Through its 6 O, Li1 shares a face with 1 Fe, edges with 3 Pu, and corners with 6 Li (Li–O–Li 119 to 121°) and 3 Fe. Through its 6 O, Li2 shares a face with 1 Pu, edges with 3 Fe, and corners with 6 Li (Li–O–Li 119 to 121°) and 3 Pu. Through its 6 O, Fe shares a face with 1 Li, edges with 3 Li, and corners with 3 Li and 6 Pu. Through its 6 O, Pu shares a face with 1 Li, edges with 3 Li, and corners with 3 Li and 6 Fe.", "Occupations of the d and f shells' natural orbitals, out of 1 for each spin, with U = 2.5 eV on Fe and 1 eV on Pu: Fe, majority 0.99 × 3, 0.97 × 2 and minority 0.26 × 2, 0.10, 0.09 × 2; Pu, majority 0.99, 0.55 × 3, 0.25 × 2, 0.24 and minority 0.31 × 3, 0.18 × 2, 0.16, 0.00. These 5f orbitals are found without spin–orbit coupling, which would mix them, so the real states are combinations of them.", "The electrons with a U may settle in several states, and this is the lowest that a search found in this cell.", "The band gap is indirect, from the zone-boundary point k = (0.5, 0, 0.5) to the zone-boundary point k = (0, 0, 1.5). Both edges of the gap belong to the majority spin. The least direct gap within one spin lies at the zone-boundary point k = (0, 0, 1.5). Here k is in the reciprocal axes of the conventional cell."]}, "run_times": {"relaxation_and_ground_state": ["The learned potential PET-OMat, first guess at the structure, which DFT may not use (10 atoms): 10 s on 4 vCPUs (Intel Xeon).", "r²SCAN+U single point, 13 runs: from 20 s (10 atoms, 98 k-points, light settings) to 86 s (10 atoms, 7×7×7 k-mesh, spin-polarised) on 4 vCPUs (Intel Xeon), summing to 8.1 min.", "r²SCAN+U single point, 9 runs (spin-polarised): from 9 s (20 atoms, 64 k-points, light settings) to 3.1 min (40 atoms, 128 k-points) on 16 vCPUs, summing to 8.2 min.", "r²SCAN+U search for the lowest filling of the orbitals, 2 runs (10 atoms, 3×3×3 k-mesh, spin-polarised, light settings): 13 s to 1.8 min each on 4 vCPUs (Intel Xeon).", "r²SCAN+U relaxation, 3 runs (spin-polarised): from 78 s (10 atoms, 98 k-points, 9 steps) to 3.5 min (40 atoms, 24 k-points, 7 steps) on 16 vCPUs, summing to 6.2 min.", "r²SCAN+U single point with band energies, 3 runs (10 atoms, 8×8×8 k-mesh, spin-polarised): from 35 s (bands at 56 k-points) to 49 s (bands at 22 k-points) on 16 vCPUs (Intel Xeon), summing to 2.1 min.", "r²SCAN+U single point with band energies (10 atoms, 4×4×4 k-mesh, bands at 16 k-points, spin-polarised): 29 s on 4 vCPUs (Intel Xeon).", "r²SCAN+U+SOC single point with band energies (10 atoms, 4×4×4 k-mesh, bands at 16 k-points): 1.9 min on 4 vCPUs (Intel Xeon).", "Together these used 5.2 vCPU-hours."]}}